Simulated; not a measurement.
{"formula": "La4SnSb2Te", "space_group": "I-4m2", "property": "Mössbauer parameters", "of": {"nucleus": "119Sn"}, "method": {"name": "r²SCAN+rVV10", "program": "dft", "known_error": "In our tests its isomer shifts missed 27 measured ones by 0.12 mm/s on average, and its splittings were typically a quarter off, and too large for tin(II)."}, "notes": ["The parameters are for atoms at rest. Velocities are for the γ ray of 23.87 keV. The splitting has the sign of eQVzz, for the excited level's tabulated quadrupole moment Q of −132 mb (Stone, IAEA, INDC(NDS)-0833, 2021).", "The isomer shift is against CaSnO₃ or SnO₂, from the density at the nucleus by a straight line that is fitted to the measured shifts of 27 sites. How well it ranks similar crystals hasn't been tested.", "Spin–orbit coupling is left out, which can move the gradients at and beside Sn, Sb and Te. In our tests it moved some heavy elements' by next to nothing, and Bi's in Bi₂Se₃ by over half."], "structure": {"cell": {"a": 6.525, "c": 13.05}, "sites": [["La", "4e", 0, 0, 0.2501], ["La", "4f", 0, 0.5, 0.003], ["Sn", "2a", 0, 0, 0], ["Sb", "2b", 0, 0, 0.5], ["Sb", "2c", 0, 0.5, 0.25], ["Te", "2d", 0, 0.5, 0.75]], "relaxed_in": "r²SCAN+rVV10", "starting_structure": "a calculated one from the Alexandria database"}, "values": {"sites": {"Sn": {"isomer_shift_mm_per_s": 2.03, "quadrupole_splitting_mm_per_s": 0.25, "Vzz_1e21_V_per_m2": -3.05, "asymmetry": 0, "Vzz_axis": "along c (towards a neighbouring La)"}}}, "ground_state": {"method": "r²SCAN+rVV10", "program": "dft", "energy_above_hull_meV_per_atom": 15, "magnetic_order": "none"}, "notes_on_the_results": {"notes": ["By Löwdin's projections, Sn's valence shell holds 1.43 s and 3.18 p electrons, of which the p orbital along the axis of Vzz holds 1.09 electrons, and the two across it 1.05 each on average. These counts move charge from anions to cations, so they compare only between sites with like neighbours, and to about 0.03 electron. In our tests an imbalance of under 0.2 electron followed the gradient poorly. In a few test crystals an s electron was worth about +3.6 mm/s of shift, and a p electron −0.4."]}, "run_times": {"this_property": ["r²SCAN+rVV10 single point with electric field gradients, 2 runs (8 atoms): 18 s (1,600 k-points) and 28 s (800 k-points) on 16 vCPUs.", "r²SCAN+rVV10 single point (8 atoms, 392 k-points): 61 s on 4 vCPUs (Intel Xeon).", "Together these used 16 vCPU-minutes."]}}